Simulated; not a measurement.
{"formula": "Cr5Te8", "space_group": "P-3m1", "property": "magnetic ground state among collinear orders", "method": {"name": "r²SCAN+rVV10", "program": "dft", "known_error": "On metals of V to Ni other than oxides and halides in our tests, it told rightly whether a magnet has a net moment or is an antiferromagnet in 82 of 96, made strong magnets' net moments 14% too large on average, and gave moments to 13 of 22 that have no magnetic order. Its competing phases and elements may have used any of our builds. Put on one zero, their energies agreed within 0.13 meV per atom in nine of ten, but about one magnetic run in fifty ended in another state."}, "notes": ["The moments are spins alone, and a site's is that within a sphere whose radius is about 0.4 of its atom's shortest bond.", "A label such as Cr1 counts that element's sites, in the structure's order.", "The values with spin–orbit coupling rest on a further run, with no atom moved and the spins started along c. All the others leave it out.", "The polarisation is averaged over about 0.1 eV.", "Moments that are too large can reverse the polarisation's sign, as they do in iron.", "In our tests, without rVV10, r²SCAN made most magnetic metals' net moments too large, a few by over half. A weak moment can be several times too large, and even a large one may not be real.", "r²SCAN's large moments on Cr made several metals' volumes over 5% too large in our tests."], "caution": "Some of these results are doubtful; see the notes after them.", "values": {"magnetic_order": "ferromagnetic", "kind_of_order_is_decided_in_this_method": true, "net_moment_μB_per_formula_unit": 14.48, "magnetisation_T": 0.51, "site_moments_μB": {"Cr1": 3.2, "Cr2": 3.3, "Cr3": 3.12, "Te1": -0.21, "Te2": -0.21}, "spin_polarisation_at_fermi_level_percent": 56, "with_spin_orbit": {"sizes_of_spin_moments_μB": {"Cr": {"from": 3.12, "to": 3.31}, "Te": 0.21}, "net_spin_moment_μB_per_formula_unit": 14.53}, "without_it_on_the_same_k_points": {"sizes_of_spin_moments_μB": {"Cr": {"from": 3.11, "to": 3.28}, "Te": 0.22}, "net_spin_moment_μB_per_formula_unit": 14.33}, "list_of_orders": [{"order": "parallel spins", "energy_meV_per_magnetic_atom": 0}, {"order": "spins opposed in half of the Cr1–Cr2 pairs at 3.09 Å, none of the Cr1–Cr3 pairs at 3.92 Å and half of the Cr2–Cr3 pairs at 4.99 Å", "energy_meV_per_magnetic_atom": 13.4}, {"order": "spins opposed in all of the Cr1–Cr2 pairs at 3.09 Å, none of the Cr1–Cr3 pairs at 3.92 Å and all of the Cr2–Cr3 pairs at 4.99 Å", "energy_meV_per_magnetic_atom": 17.8}]}, "measured": ["Measured on CrTe1.6 (alloy, C2/m): saturation moment per atom 0.9231 μB (saturation magnetization)."], "structure": {"cell": {"a": 7.844, "c": 6.18}, "sites": [["Cr", "1a", 0, 0, 0], ["Cr", "1b", 0, 0, 0.5], ["Cr", "3e", 0.5, 0, 0], ["Te", "2d", "1/3", "2/3", 0.2418], ["Te", "6i", 0.1677, 0.8323, 0.7517]], "relaxed_in": "r²SCAN+rVV10", "starting_structure": "a calculated one from the Alexandria database"}, "ground_state": {"method": "r²SCAN+rVV10", "program": "dft", "energy_above_hull_meV_per_atom": 12}, "notes_on_the_results": {"notes": ["By their coarse meshes of k-points, the list's energies can be several meV off.", "The crystal lies 12 meV per atom above another structure of this formula, one from the Materials Project in space group C2/m.", "This is the lowest state found from nine collinear starts. The list's distances and energies, per Cr, are from rougher runs with fewer k-points, on the structure relaxed from parallel spins. With the two compared states relaxed and with the full k-points, the best other state (spins opposed in all of the Cr1–Cr2 pairs at 3.09 Å, none of Cr1–Cr3 at 3.92 Å and all of Cr2–Cr3 at 4.99 Å) lies 6.7 meV per Cr higher. The list leaves out further states, from +42 up.", "The best other state, which lay at +17.8 meV per Cr in the rougher runs, has relaxed into a structure that differs from the ground state's by a strain of up to 3.6%. A start with parallel spins that is relaxed from there reaches no clearly lower form."]}}